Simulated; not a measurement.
{"formula": "Cu2TiSe3", "space_group": "C2/m", "property": "band gap under pressure", "method": {"name": "r²SCAN, from cells of slightly less and more volume with the shape and atoms relaxed, at 0 K", "program": "dft", "known_error": "In our tests of r²SCAN on nine mostly stiff crystals without moments, the gap's dE/d ln V was on average 1.0 eV from the measured one and its dE/dP 7 meV per GPa, though a soft crystal's error per GPa can be many times that."}, "notes": ["The remaining notes are on the crystal's structure and ground state.", "r²SCAN puts Cu's and Ag's filled d levels too high, so such a compound's gap is typically 0.6 to 1.1 eV too narrow, and can close."], "values": {"gap_slope_with_pressure_meV_per_GPa": -36.9, "gap_slope_with_log_volume_eV": 1.92, "least_direct_gap_slope_with_log_volume_eV": 1.43, "hydrostatic_bulk_modulus_GPa": 52.1}, "structure": {"cell": {"a": 18.724, "b": 3.758, "c": 6.691, "beta": 95.09}, "sites": [["Cu", "4i", 0.0418, 0, 0.1635], ["Cu", "4i", 0.2898, 0, 0.5626], ["Ti", "4i", 0.3532, 0, 0.9427], ["Se", "4i", 0.0901, 0, 0.8431], ["Se", "4i", 0.2448, 0, 0.2107], ["Se", "4i", 0.4172, 0, 0.6409]], "relaxed_in": "r²SCAN", "starting_structure": "a calculated one, made by putting other elements into a structure from the Materials Project or the Crystallography Open Database and relaxing it with the learned potential PET-OMat"}, "ground_state": {"method": "r²SCAN", "program": "dft", "energy_above_hull_meV_per_atom": 0, "band_gap_eV": 0.33, "magnetic_order": "none"}, "notes_on_the_results": {"notes": ["With 1% less and more volume (steps of 0.01 in ln V), and the shape and atoms relaxed, the pressure changes by +0.54 and −0.50 GPa, which is a bulk modulus of 52.1 GPa. Each 1% of volume changes a by 0.33%, b by 0.22% and c by 0.49%, and the angles too.", "The r²SCAN gap changes by −19 meV when squeezed and by +20 meV when stretched, so dE/d ln V is 1.92 eV and dE/dP is −36.9 meV per GPa.", "The least direct gap changes by −14 meV when squeezed and by +15 meV when stretched, so its dE/d ln V is 1.43 eV and its dE/dP is −27.5 meV per GPa."]}, "run_times": {"this_property": ["r²SCAN relaxation in a fixed cell, 7 runs (12 atoms, 160 k-points): from 13 s (2 steps) to 29 s (5 steps) on 16 vCPUs (AMD EPYC), summing to 2.2 min.", "r²SCAN single point with band energies, 3 runs (12 atoms, 135 k-points, bands at 45 k-points): 8 to 10 s each on 16 vCPUs (AMD EPYC), summing to 28 s.", "Together these used 43 vCPU-minutes."]}}